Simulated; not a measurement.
{"formula": "CaTl3", "space_group": "Pm-3m", "property": "plasma frequency and Fermi velocity", "method": {"name": "r²SCAN", "program": "The DFT code and BoltzTraP2 26.3.1", "known_error": "In our tests on 28 metals, its plasma frequencies missed the measured ones by 13% in the median and were mostly too high, most of all in the magnets Fe and FeSn, at 1.7 and 2.6 times the measured."}, "notes": ["BoltzTraP2 interpolated the bands from 85 irreducible k-points. The sums over the Fermi surface are at 300 K, without spin–orbit coupling. The plasma frequency is Drude's, unscreened. All electrons are taken to have one mean free path λ, which isn't calculated. Correlations that make electrons heavier are left out."], "caution": "The crystal's structure or ground state is in some doubt; see the notes after the results.", "values": {"plasma_frequency_eV": 7.38, "rms_fermi_velocity_1e5_m_per_s": 10.9, "resistivity_times_mean_free_path_1e-16_ohm_m2": 10.4}, "structure": {"cell": {"a": 4.825}, "sites": [["Ca", "1a", 0, 0, 0], ["Tl", "3c", 0, 0.5, 0.5]], "relaxed_in": "r²SCAN", "starting_structure": "a measured one from the Crystallography Open Database"}, "ground_state": {"method": "r²SCAN", "program": "dft", "energy_above_hull_meV_per_atom": 0, "magnetic_order": "none"}, "notes_on_the_results": {"notes": ["The remaining notes are on the crystal's structure and ground state.", "Learned potentials relaxed some other structures of this formula and put them higher, and DFT didn't calculate them, so one may still be lower.", "Spin–orbit coupling takes the ground state's density of states at the Fermi level from 0.48 to 0.31 per eV per atom."]}, "run_times": {"this_property": ["r²SCAN single point with band energies, 3 runs (4 atoms, 500 k-points): from 7 s (bands at 40 k-points) to 18 s (bands at 320 k-points) on 4 vCPUs (AMD EPYC), summing to 33 s.", "BoltzTraP2, band interpolation and Boltzmann transport, 2 runs (4 atoms): 6 s (4 bands, 85 irreducible k-points) and 7 s (3 bands, 40 irreducible k-points) on 4 vCPUs (AMD EPYC).", "Together these used 3.1 vCPU-minutes."]}}